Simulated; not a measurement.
{"formula": "PrLuSe3", "space_group": "Cmcm", "property": "relaxed structure and ground state", "method": {"name": "B3LYP", "program": "our DFT code", "in_general": "The crystal is relaxed with density functional theory in our DFT code, a plane-wave PAW code, using B3LYP, a hybrid functional that was fitted to molecules, with a fifth of exact exchange, with spin. DFT starts from a learned potential's guess (PET-MAD or PET-OMat) where that lies near the starting structure, and from the starting structure too where the guess goes far. A few collinear magnetic orders are tried wherever a moment survives, and the relaxation keeps the starting symmetry unless such an order lowers it. All this is at 0 K, for perfectly ordered crystals, without zero-point energy, spin–orbit coupling, a Hubbard U or long-range dispersion forces. Here r²SCAN relaxes each crystal first and searches its magnetic orders. B3LYP then relaxes it again on a coarser k-mesh, and its energy is corrected to the usual mesh by the change that r²SCAN shows between the two. In HSE06, where we tested it, that leaves an error of about 2 meV per atom in an insulator, and up to 20 in a metal. Where both functionals give a crystal no moments and a gap of over 0.15 eV, and r²SCAN shows that the coarser mesh displaces its structure, that is corrected in the same way.", "caveats": ["Holding 4f in the core can leave false steps in formation energy against La and Lu, which keep it in the valence. We haven't measured them in B3LYP. A frozen 4f shell overstates the lanthanides' contraction. In our r²SCAN tests against measured cells, insulators' volumes were typically 2% too large with Pr or Nd and 1 to 2% too small with Dy to Tm, against 0.5% too large with Y, La or Lu.", "Our PAW files hold the 4f electrons of Pr in the core, as those of a trivalent ion, so its 4f moments and levels are left out unless a method treats that shell by name."]}, "notes": ["Pr is calculated as trivalent, with its 4f electrons held in the core, so their moment and levels are left out. Its PAW file is pslibrary's, regenerated by Quantum ESPRESSO 7.5's atomic code with an added f projector that was set by agreement with VASP.", "Holding 4f in the core can leave false steps in formation energy against La and Lu, which keep it in the valence. We haven't measured them in B3LYP. A frozen 4f shell overstates the lanthanides' contraction. In our r²SCAN tests against measured cells, insulators' volumes were typically 2% too large with Pr or Nd and 1 to 2% too small with Dy to Tm, against 0.5% too large with Y, La or Lu."], "values": {"volume_Å3_per_atom": 27.59, "density_g_per_cm3": 6.65, "formation_energy_eV_per_atom": -2.146, "band_gap_eV": 1.74, "least_direct_gap_eV": 2.17, "magnetic_order_without_4f_moments": "none"}, "structure": {"cell": {"a": 4.093, "b": 13.375, "c": 10.079}, "sites": [["Pr", "4c", 0, 0.2525, 0.25], ["Lu", "4a", 0, 0, 0], ["Se", "4c", 0, 0.913, 0.25], ["Se", "8f", 0, 0.3585, 0.5619]], "relaxed_in": "B3LYP", "starting_structure": "a measured one from the Crystallography Open Database", "before_relaxation": {"space_group": "Cmcm", "cell": {"a": 4.005, "b": 12.996, "c": 9.865}, "sites": [["Pr", "4c", 0, 0.2518, 0.25], ["Lu", "4a", 0, 0, 0], ["Se", "4c", 0, 0.9135, 0.25], ["Se", "8f", 0, 0.3562, 0.5623]]}}, "measured": ["Measured at 193 K: a = 4.005 Å, b = 12.996 Å and c = 9.865 Å (Jin et al., Inorganic Chemistry, 2007; COD 4338939). The relaxed volume is 7.5% larger. In the measured cell, the relaxed fractional coordinates put every atom within 0.03 Å of its measured place."], "notes_on_the_results": {"notes": ["Relaxed PrLuSe₃: space group Cmcm, 10 atoms in the primitive cell, 27.59 Å³ per atom, 6.65 g/cm³", "Neighbours: Pr has 8 Se (2 at 2.97, 4 at 3.16 and 2 at 3.45 Å). Lu has 6 Se (2 at 2.78 and 4 at 2.86 Å) [LuSe₆ octahedron, angles 85 to 95°]. Se1 has 2 Lu at 2.78 Å and 2 Pr at 2.97 Å. Se2 has 2 Lu at 2.86 Å (92° apart) and 3 Pr (2 at 3.16 and 1 at 3.45 Å).", "Formation energy: −2.146 eV per atom, from double hcp Pr (space group P6_3/mmc), hcp Lu (space group P6_3/mmc, ferromagnetic in the lowest state that our search found in B3LYP, unlike the real metal) and trigonal Se (space group P3_121).", "Magnetism: no moments. Pr's 4f moment is left out, since its 4f electrons are held in the core.", "r²SCAN had relaxed the crystal to 26.36 Å³ per atom.", "Band gap (B3LYP): 1.74 eV, indirect, from Γ to the zone-boundary point k = (0, 1, 0). The least direct gap is 2.17 eV, at a point near k = (0, 0.67, 0). On this structure r²SCAN's gap is 0.88 eV, and its least direct gap is 1.29 eV. Here k is in the reciprocal axes of the conventional cell."]}, "run_times": {"this_calculation": ["Our DFT code, r²SCAN single point, 5 runs (10 atoms): from 7 s (48 k-points) to 37 s (192 k-points) on 4 vCPUs, summing to 80 s.", "Our DFT code, r²SCAN relaxation (10 atoms, 80 k-points, 5 steps): 13 s on 4 vCPUs (AMD EPYC).", "Our DFT code, B3LYP relaxation (10 atoms, 48 k-points, 6 steps): 4.9 min on 16 vCPUs (AMD EPYC).", "Our DFT code, r²SCAN single point with band energies (10 atoms, 96 k-points, bands at 99 k-points): 10 s on 16 vCPUs (AMD EPYC).", "Our DFT code, r²SCAN single point with band energies (10 atoms, 96 k-points, bands at 15 k-points): 10 s on 4 vCPUs (AMD EPYC).", "Our DFT code, B3LYP single point (10 atoms, 81 k-points): 64 s on 16 vCPUs (AMD EPYC).", "Our DFT code, B3LYP single point with band energies (10 atoms, 81 k-points, bands at 1 k-point): 82 s on 16 vCPUs (AMD EPYC).", "Together these used 2.1 vCPU-hours."]}}